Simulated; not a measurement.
{"formula": "Mg2B24C", "space_group": "P-4n2", "property": "point defect", "of": {"defect": "C vacancy"}, "method": {"name": "DD-RSH-CAM supercell at one k-point, with the atoms held where r²SCAN left them after a search in PBEsol, and corrected for its size", "program": "VASP 6.6.1, with our DFT code for the band gap and the permittivities, and pydefect 0.10.1 for the correction", "known_error": "This sort of defect wasn't checked systematically, but donors' levels deeper than 0.1 eV were 0.4 eV from measured ones on average, and anion vacancies' 0.2 eV."}, "notes": ["The remaining notes are on the crystal's structure and ground state.", "The gap in r²SCAN is typically 20 to 30% too narrow, by our tests."], "caution": "Some of these results are doubtful; see the notes after them.", "values": {"host_band_gap_eV": 3.5, "stable_charges": null, "transition_levels": [{"charges": "+2/+1", "above_valence_band_eV": 0.93, "below_conduction_band_eV": 2.57}, {"charges": "+1/-1", "above_valence_band_eV": null, "below_conduction_band_eV": null}, {"charges": "-1/-3", "above_valence_band_eV": null, "below_conduction_band_eV": null}, {"charges": "-3/-4", "above_valence_band_eV": 3.24, "below_conduction_band_eV": 0.27}]}, "structure": {"cell": {"a": 8.947, "c": 5.077}, "sites": [["Mg", "2a", 0, 0, 0], ["Mg", "2c", 0, 0.5, 0.25], ["B", "8i", 0.0778, 0.2407, 0.9153], ["B", "8i", 0.0797, 0.3252, 0.5985], ["B", "8i", 0.0926, 0.7692, 0.0874], ["B", "8i", 0.0985, 0.6938, 0.4164], ["B", "8i", 0.116, 0.1283, 0.6245], ["B", "8i", 0.2354, 0.2514, 0.4149], ["C", "2b", 0, 0, 0.5]], "relaxed_in": "r²SCAN", "starting_structure": "a calculated one from the Materials Project"}, "ground_state": {"method": "r²SCAN", "program": "our DFT code", "energy_above_hull_meV_per_atom": 0, "magnetic_order": "none"}, "notes_on_the_results": {"notes": ["Charges from +2 to −4 were calculated, in a supercell of 108 atoms whose images lie 10.2 Å apart. There, at one mean-value k-point, away from Γ, VASP relaxed 23 defect structures with PBEsol, and then, with r²SCAN, the best at each charge that the defect held. A relaxation stops, often at its first step in the second functional, once it is predicted to gain under 4 meV more in the first or 8 meV in the second, and that gain is counted. One that runs out of steps may have up to 50 meV left. The size correction (after Kumagai and Oba) uses a static permittivity of 10.2.", "VASP then ran DD-RSH-CAM on seven of the defect's structures and on the perfect cell, with the atoms held. Those are the states that were stable in r²SCAN or might become so, and the hybrid hasn't tested any other charge. The valence-band top is the perfect cell's highest level, moved by r²SCAN's step from its k-point to the true top, and the gap of 3.5 eV is DD-RSH-CAM's by our DFT code. DD-RSH-CAM's share of exact exchange falls from 100% at short range to 13% at long range, which is the inverse of the crystal's electronic permittivity, and is half way between at 0.3 Å.", "At a charge of 0 and −2 it was run only without spin, between two states that have spin. So a lower state there may have been missed, and the level that skips it isn't settled.", "As the Fermi level rises through the gap, the defect's charge seems to go from +2 to +1, then −1, then −3, then −4. (+2/+1) lies 0.93 eV above the valence-band top and 2.57 eV below the conduction-band bottom. (+1/−1) isn't settled, and came out 0.96 eV above the valence-band top and 2.55 eV below the conduction-band bottom. It takes more than one electron at once, but there the charge 0 lies 0.00 eV higher, so near that a negative U isn't shown. (−1/−3) isn't settled, and came out 2.33 eV above the valence-band top and 1.18 eV below the conduction-band bottom. It takes more than one electron at once, but there the charge −2 lies 0.05 eV higher, so near that a negative U isn't shown. (−3/−4) lies 3.24 eV above the valence-band top and 0.27 eV below the conduction-band bottom.", "Counting from the valence-band top, the study from r²SCAN's energies, in HSE06's gap of 3.4 eV, has (+2/0) at 0.94 eV; (0/−1) at 1.06 eV; (−1/−3) at 2.44 eV. That puts (+2/0) 2.45 eV, (0/−1) 2.33 eV and (−1/−3) 0.95 eV below HSE06's conduction-band bottom.", "At a charge of −1, with one unpaired electron and 56% of the atoms' spin on one B, one B atom nearby moves 1.7 Å towards the site, and then has 5 B at 1.72 to 2.06 Å, while one other B atom moves 1.6 Å towards the site. At a charge of +1, with one unpaired electron and 69% of the atoms' spin on four B, its 4 nearest B (at first 1.67 Å away) move about 0.05 Å outwards. At a charge of +2, its 4 nearest B (at first 1.67 Å away) move about 0.15 Å outwards. At a charge of −3, with one unpaired electron and 50% of the atoms' spin on one B, one B atom nearby moves 1.7 Å, into the empty site, and then has 4 B at 1.72 to 1.76 Å, while one other B atom moves 1.6 Å towards the site. At a charge of −4, one B atom nearby moves 1.7 Å, into the empty site, and then has 4 B at 1.72 to 1.77 Å, while one other B atom moves 1.6 Å towards the site.", "That near the conduction-band bottom, and at so high a charge, (−3/−4) may not lie in the gap at all, given the error of the correction for the cell's size.", "At a charge of −3 and −4 it has in effect become B on C's site beside a vacancy of B. No barrier to that change was calculated, so a plain vacancy may persist, with other levels. Only the nearest neighbours are listed, so longer bonds may be left out."]}, "run_times": {"this_property": ["Our DFT code, r²SCAN DFPT permittivity and Born charges with their ground state (54 atoms, 54 k-points, further k-points of its own for the field's response): 35 s on 16 vCPUs (AMD EPYC).", "Our DFT code, RPA@r²SCAN dielectric matrix at one q-point with its ground state (54 atoms, 2 k-points, 1,695 empty bands, 150 eV screening cutoff): 72 s on 16 vCPUs (AMD EPYC).", "Our DFT code, DD-RSH-CAM single point (54 atoms, 45 k-points): 2.6 min on 16 vCPUs (AMD EPYC).", "Our DFT code, DD-RSH-CAM's screened stand-in single point with band energies (54 atoms, 45 k-points, bands at 1 k-point): 2.9 min on 16 vCPUs (AMD EPYC).", "Our DFT code, r²SCAN single point (54 atoms, 24 k-points): 19 s on 4 vCPUs (AMD EPYC).", "Our DFT code, HSE06 single point with band energies (54 atoms, 45 k-points, bands at 1 k-point): 2.7 min on 16 vCPUs (AMD EPYC).", "Our DFT code, r²SCAN single point with band energies (54 atoms, 54 k-points, bands at 4 k-points): 11 s on 16 vCPUs (AMD EPYC).", "Our DFT code, r²SCAN DFPT Γ-point phonons, permittivity and Born charges with their ground state (54 atoms, 54 k-points, further k-points of its own for the field's response): 3.8 min on 16 vCPUs (AMD EPYC).", "pydefect, finite-size charge corrections, 31 runs: 2 to 3 s each on 4 vCPUs, summing to 73 s.", "Its runs, timed or not, include those on the perfect crystal, and the semilocal search for the defect's structures."]}}